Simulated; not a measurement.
{"conductor": "NiSi (MnP type)", "space_group": "Pnma", "boundary": "(011) twin boundary", "disorientation_deg": 62, "guest": "Ni in place of Si", "series": ["The resistance that guests add to the (011) twin boundary of NiSi (MnP type)", "The resistance that Ni adds to conductors' grain boundaries"], "method": "Landauer transmission at zero bias between two semi-infinite perfect crystals, from plane-wave PAW DFT in our DFT code, in r²SCAN, PBEsol and LAK (the meta-GGA of Lebeda, Aschebrock and Kümmel), all on one structure. The junction's potential comes from a slab of 140 atoms, with about 15 Å or more of each crystal, k-points that span 38 Å or more, a Gaussian smearing of 0.1 eV and no search for lower electronic states. Each crystal's potential comes from a bulk run of its own. The plane waves fade out smoothly around 480 eV in r²SCAN, 360 eV in PBEsol and 570 eV in LAK. The conductance per area, G, is averaged over the electrons' energies at 300 K, with the atoms at rest, and is summed over 738 inequivalent k-points in r²SCAN, which the program refined. With G₁ and G₂ the perfect crystals' ballistic conductances, the specific resistance is 1/G − (1/G₁ + 1/G₂)/2, a formula that takes the arriving electrons' directions to be randomised. 1 fΩ m² is 10⁻¹⁵ Ω m². Those sizes and methods are of the cell with 3.01 guests per nm². The clean boundary has the same cutoffs, in its own repeat.", "structure_found_by": "The clean boundary is flat, ordered and at 0 K. 854 trials on interatomic potentials, ranked by the learned potential PET-MAD, proposed its forms, at the crystal's own composition. r²SCAN relaxed the best in a periodic bicrystal, whose boundaries are about 14 Å apart, and this is the lowest that ended soundly, or the simplest that ties with it. It was then set between two perfect crystals at r²SCAN's lattice, which were held at the offset of that bicrystal's grains, and r²SCAN relaxed the 20 Å between them again, in a slab with about 7 Å or more of each. At 1.51 guests per nm², a learned potential proposed the guest's sites, r²SCAN relaxed 5 of them, and the lowest sound one was taken. Each denser cell starts from that site in a smaller repeat, with no new search, so it needn't be the lowest form at its coverage, and whether it would form wasn't calculated. Every cell was relaxed as a bicrystal with guests at one of its two boundaries, whose grains could part and slide, and then between perfect crystals as the clean one was. The guests are an ordered array, and not a random one. The dilute guest had no moment over 0.1 μB, so no cell has spin.", "tests": "On 15 ordered grain boundaries in 11 conductors, 25 Å of each crystal in the slab changed the resistance by at most 0.5%. Relaxing a region about 10 Å thicker around each of those boundaries changed its resistance by at most 2%. As a second code, SIESTA with TBtrans repeated 200 of our smaller ordered boundaries in PBEsol, on the same structures and by the same formula. Of those, 95 had a guest, and 183 were drawn at random. It gave no result on 2 more. Our DFT code's whole resistance differed from SIESTA's by a median 1.3%, and by at most 20%. In seven null tests, in which the guest was the host's own atom in a shaken supercell, the resistance came within 1.5% of the clean boundary's, and our margin for a real change is twice that. Without the refined run, what the guests add in the main method moved by a median 0.2% of the clean boundary's resistance, and by at most 3%, in 51 cells of 19 cases. A null test at copper's coherent twin was then 3.6% off, so without that run the margin is 7% at a boundary that reflects under a tenth.", "lab_check": "We found no usable measurement of what a known amount of an impurity adds to a boundary's resistance. On elemental metals' clean boundaries this method missed its lab check, as in earlier studies, since real polycrystals resisted up to several times as much.", "the_dilute_site": {"about": "In r²SCAN, PBEsol and RPBE, on r²SCAN's structures, scaled to each method's lattice, at a fixed length and at 0 K. A negative energy favours the boundary over the guest's lowest such site in the bulk. In 20 tests, twice the area moved such an energy by about 0.04 eV on average (3 to 6% of the mean size), and by 0.2 eV at most. The lab check above isn't of these energies.", "sort": "in place of Si", "distance_from_the_boundary's_plane_A": 2.01, "segregation_energy_eV": {"r²SCAN": 0.09, "PBEsol": 0.09, "RPBE": 0.09}}, "by_coverage": [{"guests_per_nm2": 1.51, "guests'_spacing_along_their_rows_and_between_those_A": [8.3, 8.0], "doubts": ["Some of these results are doubtful; see the notes after them."], "results": {"r²SCAN": {"specific_resistance_fOhm_m2": 2.07, "conductance_per_fOhm_m2": 0.2602, "perfect_crystal's_ballistic_conductance_per_fOhm_m2": 0.563, "percent_of_channels_reflected": 53.8, "program's_estimate_of_the_k_sum's_error_in_the_conductance_percent": 0.7}, "PBEsol": {"specific_resistance_fOhm_m2": 2.0, "conductance_per_fOhm_m2": 0.2664, "perfect_crystal's_ballistic_conductance_per_fOhm_m2": 0.57, "percent_of_channels_reflected": 53.3, "program's_estimate_of_the_k_sum's_error_in_the_conductance_percent": 0.7}, "LAK": {"specific_resistance_fOhm_m2": 2.14, "conductance_per_fOhm_m2": 0.2549, "perfect_crystal's_ballistic_conductance_per_fOhm_m2": 0.56, "percent_of_channels_reflected": 54.5, "program's_estimate_of_the_k_sum's_error_in_the_conductance_percent": 0.8}}, "clean_boundary's_specific_resistance_fOhm_m2": {"r²SCAN": 1.84, "PBEsol": 1.78, "LAK": 1.89}, "added_resistance_fOhm_m2": {"r²SCAN": 0.23, "PBEsol": 0.22, "LAK": 0.25}, "added_as_percent_of_the_clean": {"r²SCAN": 13, "PBEsol": 12, "LAK": 13}, "agreement": "All 3 methods with a value have it raise the resistance, by 12% to 13%.", "in_r²SCAN": {"guest's_neighbours_within_1.25_times_its_shortest_bonds_A": {"Si": [2.34, 2.35], "Ni": [2.34, 2.36, 2.4, 2.41, 2.45, 2.77]}, "widening_over_the_clean_boundary_A": -0.07, "grains'_slide_from_the_start_A": 0.08, "largest_change_in_a_distance_under_3.5_A_from_the_start_A": 0.04, "guest's_Bader_charge_e": -0.15}, "notes_on_the_results": {"doubts": ["In r²SCAN and PBEsol and LAK this cell or the clean one lacks the second, refined self-consistent run, so their difference is less sure."]}}, {"guests_per_nm2": 3.01, "guests'_spacing_along_their_rows_and_between_those_A": [5.1, 6.5], "doubts": ["Some of these results are doubtful; see the notes after them."], "results": {"r²SCAN": {"specific_resistance_fOhm_m2": 2.66, "conductance_per_fOhm_m2": 0.2253, "perfect_crystal's_ballistic_conductance_per_fOhm_m2": 0.563, "percent_of_channels_reflected": 60.0, "program's_estimate_of_the_k_sum's_error_in_the_conductance_percent": 0.7}, "PBEsol": {"specific_resistance_fOhm_m2": 2.55, "conductance_per_fOhm_m2": 0.2325, "perfect_crystal's_ballistic_conductance_per_fOhm_m2": 0.57, "percent_of_channels_reflected": 59.2, "program's_estimate_of_the_k_sum's_error_in_the_conductance_percent": 0.7}, "LAK": {"specific_resistance_fOhm_m2": 2.75, "conductance_per_fOhm_m2": 0.2202, "perfect_crystal's_ballistic_conductance_per_fOhm_m2": 0.56, "percent_of_channels_reflected": 60.7, "program's_estimate_of_the_k_sum's_error_in_the_conductance_percent": 0.7}}, "clean_boundary's_specific_resistance_fOhm_m2": {"r²SCAN": 1.84, "PBEsol": 1.78, "LAK": 1.89}, "added_resistance_fOhm_m2": {"r²SCAN": 0.82, "PBEsol": 0.77, "LAK": 0.87}, "added_as_percent_of_the_clean": {"r²SCAN": 45, "PBEsol": 43, "LAK": 46}, "agreement": "All 3 methods with a value have it raise the resistance, by 43% to 46%.", "in_r²SCAN": {"guest's_neighbours_within_1.25_times_its_shortest_bonds_A": {"Si": [2.27, 2.43], "Ni": [2.32, 2.35, 2.41, 2.43, 2.46, 2.65]}, "widening_over_the_clean_boundary_A": -0.14, "grains'_slide_from_the_start_A": 0.36, "largest_change_in_a_distance_under_3.5_A_from_the_start_A": 0.39, "guest's_Bader_charge_e": -0.17}, "notes_on_the_results": {"doubts": ["From its start at the searched site the grains slid by 0.4 Å, and neighbours' distances changed by up to 0.4 Å. So the boundary has changed its form, and the added resistance includes that.", "In r²SCAN and PBEsol and LAK this cell or the clean one lacks the second, refined self-consistent run, so their difference is less sure."]}}], "the_boundary": {"about": "In r²SCAN, for the clean boundary in the periodic bicrystal. A bond joins unlike atoms within 2.94 Å. An atom is disturbed if its neighbours lie, as a root mean square, over a tenth of the shortest bond from their places in either grain.", "lattice_constants_A": [5.111, 3.345, 5.569], "energy_J_m2": 0.279, "excess_volume_A3_per_A2": 0.04, "repeat's_area_A2": 33.2, "the_boundary's_plane_is": "a glide plane", "disturbed_atoms_per_nm2": 12.0, "net_bonds_missing_per_nm2": 0.0, "shortest_distances_A": {"bicrystal": {"Ni–Ni": 2.6, "Ni–Si": 2.22, "Si–Si": 2.59}, "bulk": {"Ni–Ni": 2.64, "Ni–Si": 2.26, "Si–Si": 2.65}}}, "structure_at_3.01_guests_per_nm2": {"guest's_place_among_the_atoms_between_counted_from_0": 23, "repeat_in_the_plane_A": [[5.111, 0.0, 0.0], [0.0, 6.4961, 0.0]], "lower_crystal": {"fills_the_heights_below_A": 4.331, "vectors_A": [[5.111, 0.0, 0.0], [0.0, 6.4961, 0.0], [0.0, 1.7221, 2.8673]], "atoms_A": [["Ni", 3.876, 1.167, 8.457], ["Ni", 6.353, 4.415, 8.457], ["Ni", 8.909, 3.832, 8.807], ["Ni", 6.432, 0.584, 8.807], ["Si", 4.751, 4.058, 6.721], ["Si", 5.478, 2.532, 9.588], ["Si", 8.034, 0.941, 10.544], ["Si", 7.306, 2.467, 7.676]]}, "atoms_between_A": [["Si", 2.925, 3.975, 4.813], ["Si", 2.198, 0.727, 4.81], ["Ni", 3.873, 5.913, 5.601], ["Ni", 1.241, 2.677, 5.588], ["Ni", 3.795, 2.093, 5.931], ["Ni", 1.318, 5.334, 5.938], ["Si", 0.364, 0.791, 6.685], ["Si", 4.762, 4.023, 6.745], ["Si", 2.187, 2.413, 7.679], ["Si", 2.928, 5.633, 7.688], ["Ni", 3.879, 1.103, 8.42], ["Ni", 1.25, 4.345, 8.494], ["Ni", 1.311, 0.51, 8.733], ["Ni", 3.788, 3.754, 8.812], ["Si", 4.75, 5.692, 9.571], ["Si", 0.379, 2.449, 9.605], ["Si", 2.913, 0.798, 10.466], ["Si", 2.113, 4.001, 10.681], ["Ni", 1.26, 6.024, 11.144], ["Ni", 3.868, 2.675, 11.234], ["Ni", 3.725, 5.445, 11.593], ["Ni", 1.385, 2.06, 11.653], ["Si", 4.843, 0.788, 12.3], ["Ni", 0.372, 4.149, 12.372], ["Si", 2.118, 5.288, 13.271], ["Si", 2.988, 2.218, 13.321], ["Ni", 3.819, 0.122, 14.173], ["Ni", 1.304, 0.799, 14.215], ["Ni", 1.306, 3.341, 14.376], ["Ni", 3.81, 4.046, 14.424], ["Si", 0.413, 5.363, 15.144], ["Si", 4.722, 2.069, 15.179], ["Si", 2.844, 0.576, 16.149], ["Si", 2.273, 3.849, 16.256], ["Ni", 1.236, 1.916, 16.924], ["Ni", 3.914, 5.17, 16.935], ["Ni", 1.332, 5.72, 17.306], ["Ni", 3.815, 2.45, 17.31], ["Si", 4.782, 0.533, 18.072], ["Si", 0.36, 3.786, 18.084], ["Si", 2.199, 2.134, 19.02], ["Si", 2.933, 5.382, 19.024], ["Ni", 1.255, 0.186, 19.823], ["Ni", 3.882, 3.436, 19.823], ["Ni", 3.808, 0.774, 20.153], ["Ni", 1.329, 4.015, 20.172], ["Si", 0.378, 2.068, 20.939], ["Si", 4.759, 5.323, 20.94], ["Si", 2.207, 0.433, 21.9], ["Si", 2.935, 3.683, 21.905], ["Ni", 1.253, 4.983, 22.684], ["Ni", 3.885, 1.733, 22.682], ["Ni", 1.329, 2.32, 23.022], ["Ni", 3.809, 5.568, 23.025], ["Si", 4.76, 3.621, 23.81], ["Si", 0.379, 0.373, 23.809]], "upper_crystal": {"fills_the_heights_above_A": 24.288, "vectors_A": [[-5.111, 0.0, 0.0], [0.0, -6.4961, 0.0], [0.0, -1.7221, 2.8673]], "atoms_A": [["Ni", 6.363, 6.724, 19.812], ["Ni", 3.886, 3.476, 19.812], ["Ni", 1.33, 4.059, 20.163], ["Ni", 3.807, 7.307, 20.163], ["Si", 5.488, 3.833, 18.076], ["Si", 4.76, 5.359, 20.943], ["Si", 2.205, 6.95, 21.899], ["Si", 2.933, 5.424, 19.032]]}}, "notes_on_the_results": {"doubts": ["In r²SCAN the guest hardly binds to this boundary, if at all, so it wouldn't gather there. Its site lies 2.0 Å from the plane."]}, "run_times": ["r²SCAN relaxation between two leads, in our DFT code (96 atoms): 15 s on one H200.", "r²SCAN relaxation of a bicrystal and its third vector, in our DFT code, 4 runs (80 to 160 atoms): 22 to 377 s each on 32 vCPUs (AMD EPYC, AMD EPYC 9755, Intel Xeon).", "r²SCAN relaxation between two leads, in our DFT code, 2 runs (96 to 192 atoms): 191 to 256 s each on 32 vCPUs (AMD EPYC 9755, Intel Xeon).", "r²SCAN transmission in our DFT code, 3 runs (140 to 280 atoms): 1,315 to 7,555 s each on 32 vCPUs (AMD EPYC, Intel Xeon).", "PBEsol transmission in our DFT code, 3 runs (140 to 280 atoms): 1,301 to 10,702 s each on 32 vCPUs (AMD EPYC 9755, Intel Xeon).", "LAK transmission in our DFT code, in which at least one calculation stopped for want of memory (280 atoms): 871 s on 32 vCPUs (Intel Xeon).", "LAK transmission in our DFT code, 2 runs (140 to 280 atoms): 76 to 336 s each on one H100.", "LAK transmission in our DFT code (140 atoms): 1,846 s on 32 vCPUs (Intel Xeon)."]}